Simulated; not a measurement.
{"formula": "Ba6Ag5Bi", "space_group": "Immm", "property": "Bader charges", "method": {"name": "r²SCAN, with Bader's analysis of the density", "program": "our DFT code", "known_error": "In our tests on over 100 crystals, our DFT code's and VASP's mean charges of an element differed by 0.01 e in the median, and by about 0.3 e at most, in perchlorates, where our DFT code's match a calculation with all the electrons."}, "notes": ["Sites are numbered by element in the order of the structure's list, and are given only where an element's atoms differ by 0.05 e or more.", "A Bader charge is not an oxidation state: in a salt it's usually smaller, and in an alloy it also counts how the atoms share the space.", "Our own script averages the atoms' charges, and gives any maximum of the density on a bond between two like atoms of a non-metal or metalloid to those atoms.", "Electrons between the atoms, as in an electride, count as an atom's unless the density has a maximum there.", "The values leave out spin–orbit coupling."], "structure": {"cell": {"a": 5.823, "b": 8.264, "c": 17.606}, "sites": [["Ba", "4g", 0, 0.2458, 0], ["Ba", "8l", 0, 0.2515, 0.3321], ["Ag", "2b", 0, 0.5, 0.5], ["Ag", "4i", 0, 0, 0.1676], ["Ag", "4j", 0.5, 0, 0.3296], ["Bi", "2c", 0.5, 0.5, 0]], "relaxed_in": "r²SCAN", "starting_structure": "a calculated one from the Alexandria database"}, "values": {"mean_charges_e": {"Ba": 1.17, "Ag": -1.09, "Bi": -1.58}, "charges_of_unlike_sites_e": {"Ag1": -1.08, "Ag2": -1.14, "Ag3": -1.03}, "mean_basin_volumes_Å3": {"Ba": 30.4, "Ag": 38.5, "Bi": 48.9}}, "ground_state": {"method": "r²SCAN", "program": "our DFT code", "energy_above_hull_meV_per_atom": 70, "magnetic_order": "none"}, "run_times": {"this_property": ["Our DFT code, r²SCAN single point with Bader charges (12 atoms, 192 k-points): 96 s on 4 vCPUs (AMD EPYC)."]}}